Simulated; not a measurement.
{"formula": "Ca6MgIn3", "space_group": "P2_1/m", "property": "electric field gradients and quadrupole couplings", "method": {"name": "r²SCAN", "program": "dft", "known_error": "In our tests on 74 crystals, 83 quadrupole couplings of various elements lay typically 10% from the measured ones, and within 25% four times in five, though small ones can be far off."}, "notes": ["The gradients are for atoms at rest. Vzz is the tensor's principal value of largest size. A coupling is the size of eQVzz/h, for the isotope's tabulated quadrupole moment Q (Stone, IAEA, INDC(NDS)-0833, 2021). A site's number counts its element's sites in the structure's order.", "Spin–orbit coupling is left out, which can move the gradients at and beside In. In our tests it moved some heavy elements' by next to nothing, and Bi's in Bi₂Se₃ by over half."], "caution": "Some of these results are doubtful; see the notes after them.", "structure": {"cell": {"a": 9.583, "b": 5.53, "c": 12.276, "beta": 109.83}, "sites": [["Ca", "2e", 0.0334, 0.25, 0.4194], ["Ca", "2e", 0.2411, 0.25, 0.0018], ["Ca", "2e", 0.3596, 0.25, 0.3367], ["Ca", "2e", 0.3988, 0.25, 0.6267], ["Ca", "2e", 0.669, 0.25, 0.2031], ["Ca", "2e", 0.8444, 0.25, 0.8266], ["Mg", "2e", 0.5418, 0.25, 0.9153], ["In", "2e", 0.11, 0.25, 0.7186], ["In", "2e", 0.7312, 0.25, 0.5252], ["In", "2e", 0.9619, 0.25, 0.1249]], "relaxed_in": "r²SCAN", "starting_structure": "a calculated one from the Alexandria database"}, "values": {"sites": {"Ca1": {"Vzz_1e21_V_per_m2": 0.41, "asymmetry": 0.83, "isotope": "43Ca", "quadrupole_coupling_size_MHz": 0.408, "highest_NQR_line_MHz": 0.081}, "Ca2": {"Vzz_1e21_V_per_m2": -0.24, "asymmetry": 0.55, "isotope": "43Ca", "quadrupole_coupling_size_MHz": 0.237, "highest_NQR_line_MHz": 0.049}, "Ca3": {"Vzz_1e21_V_per_m2": -0.88, "asymmetry": 0.14, "isotope": "43Ca", "quadrupole_coupling_size_MHz": 0.868, "highest_NQR_line_MHz": 0.186}, "Ca4": {"Vzz_1e21_V_per_m2": -0.63, "asymmetry": 0.97, "isotope": "43Ca", "quadrupole_coupling_size_MHz": 0.618, "highest_NQR_line_MHz": 0.119}, "Ca5": {"Vzz_1e21_V_per_m2": -0.64, "asymmetry": 0.03, "isotope": "43Ca", "quadrupole_coupling_size_MHz": 0.629, "highest_NQR_line_MHz": 0.135}, "Ca6": {"Vzz_1e21_V_per_m2": -0.92, "asymmetry": 0.9, "isotope": "43Ca", "quadrupole_coupling_size_MHz": 0.905, "highest_NQR_line_MHz": 0.177}, "Mg": {"Vzz_1e21_V_per_m2": 0.98, "asymmetry": 0.13, "isotope": "25Mg", "quadrupole_coupling_size_MHz": 4.73, "highest_NQR_line_MHz": 1.41}, "In1": {"Vzz_1e21_V_per_m2": -4.02, "asymmetry": 0.34, "Vzz_axis": "at 36° to its shortest bond (to Ca)", "isotope": "115In", "quadrupole_coupling_size_MHz": 75.0, "highest_NQR_line_MHz": 12.4}, "In2": {"Vzz_1e21_V_per_m2": -10.1, "asymmetry": 0.89, "Vzz_axis": "along b", "isotope": "115In", "quadrupole_coupling_size_MHz": 188, "highest_NQR_line_MHz": 29.2}, "In3": {"Vzz_1e21_V_per_m2": -7.71, "asymmetry": 0.39, "Vzz_axis": "at 47° to its shortest bond (to Ca)", "isotope": "115In", "quadrupole_coupling_size_MHz": 144, "highest_NQR_line_MHz": 23.7}}}, "ground_state": {"method": "r²SCAN", "program": "dft", "energy_above_hull_meV_per_atom": 52, "magnetic_order": "none"}, "notes_on_the_results": {"notes": ["By Löwdin's projections, In1's p orbital along the axis of Vzz holds 0.86 electrons, and the two across it 0.82 each on average; In2's p orbital along the axis of Vzz holds 1.09 electrons, and the two across it 0.91 each on average; In3's p orbital along the axis of Vzz holds 1.07 electrons, and the two across it 0.80 each on average. These counts move charge from anions to cations, so they compare only between sites with like neighbours, and to about 0.03 electron. In our tests such counts followed large changes of a gradient, but not always those of about 10%.", "At Ca1, Ca2, Ca3, Ca4, Ca5, Ca6 and Mg, a coarser mesh of k-points may change the gradient by up to a quarter, or by 0.04 × 10²¹ V/m² where it is small.", "Where the asymmetry is near 1, Vzz's sign and axis say little."]}, "run_times": {"this_property": ["r²SCAN single point with electric field gradients, 2 runs (20 atoms): 30 s (320 k-points) and 37 s (144 k-points) on 16 vCPUs.", "r²SCAN single point (20 atoms, 144 k-points): 36 s on 16 vCPUs (Intel Xeon).", "Together these used 27 vCPU-minutes."]}}